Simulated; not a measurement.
{"formula": "Sr2FeRhO6", "space_group": "Fm-3m", "property": "magnetic ground state among collinear orders", "method": {"name": "r²SCAN+U (U = 2.5 eV on Fe)", "program": "dft", "known_error": "On oxides and halides with a U in our tests, it told rightly whether a magnet has a net moment or is an antiferromagnet in 158 of 184, missed measured ordered moments by 0.3 μB on average, and gave an order to 10 of 11 that really have none. Its competing phases and elements may have used any of our builds. Put on one zero, their energies agreed within 0.13 meV per atom in nine of ten, but about one magnetic run in fifty ended in another state."}, "notes": ["The moments are spins alone, and a site's is that within a sphere whose radius is about 0.4 of its atom's shortest bond. That holds only a third to three quarters of a 4d or 5d ion's spin."], "caution": "Some of these results are doubtful; see the notes after them.", "structure": {"cell": {"a": 7.844}, "sites": [["Sr", "8c", 0.25, 0.25, 0.25], ["Fe", "4a", 0, 0, 0], ["Rh", "4b", 0.5, 0.5, 0.5], ["O", "24e", 0.2521, 0, 0]], "relaxed_in": "r²SCAN+U (U = 2.5 eV on Fe)", "starting_structure": "a calculated one from the Alexandria database"}, "values": {"magnetic_order": "ferromagnetic", "kind_of_order_is_decided_in_this_method": true, "net_moment_μB_per_formula_unit": 7.0, "magnetisation_T": 0.68, "site_moments_μB": {"Fe": 3.9, "Rh": 1.04, "O": 0.24}, "spin_polarisation_at_fermi_level_percent": -100, "whole_band_gap_of_the_insulating_spin_eV": 2.27, "list_of_orders": [{"order": "parallel spins", "energy_meV_per_magnetic_atom": 0}, {"order": "spins opposed in 1/6 of the Fe–Rh pairs at 3.92 Å", "energy_meV_per_magnetic_atom": 15.3}, {"order": "spins opposed in 1/4 of the Fe–Rh pairs at 3.92 Å", "energy_meV_per_magnetic_atom": 29}, {"order": "spins opposed in half of the Fe–Rh pairs at 3.92 Å (0.8 μB on Rh)", "energy_meV_per_magnetic_atom": 35}, {"order": "Fe opposed to Rh (spins opposed in all of the Fe–Rh pairs at 3.92 Å) (0.7 μB on Rh)", "energy_meV_per_magnetic_atom": 124}]}, "ground_state": {"method": "r²SCAN+U", "program": "dft", "energy_above_hull_meV_per_atom": 0}, "notes_on_the_results": {"notes": ["By their coarse meshes of k-points, the list's energies can be several meV off.", "The polarisation is averaged over about 0.1 eV, and is negative since it favours the minority spin.", "The pairs that O bridges at over 140° are Fe–O–Rh at 3.92 Å (180°).", "This is the lowest state found from 16 collinear starts. The list's distances and energies, per Fe or Rh atom, are from rougher runs with fewer k-points, on the structure relaxed from parallel spins. With the two compared states relaxed and with the full k-points, the best other state of short period (spins opposed in half of the pairs at 3.92 Å) lies 27 meV per Fe or Rh atom higher. An order that turns over less often, as with two layers up and two down, or unevenly, as with one spin in four, lies closer to parallel spins, at +14.6 meV per Fe or Rh atom with the full k-points, but isn't counted as the best other state. The list leaves out further states, from +72 up.", "The Rh ions lie on a symmetry axis and, by a rough count from the net moment, may have their d level partly filled. Uniform strains that split it led to no clearly lower state, but no run started from a Jahn–Teller distortion that alternates from ion to ion. So r²SCAN+U could have missed a gap that needs such a distortion, or an order of the orbitals or charges.", "The electrons with a U may settle in several states, and this is the lowest that a search found in this cell.", "It is a half-metal, with its gap in the majority spin.", "The crystal comes out as a metal with its U, which suits insulators: a U favours moments, and an order of charges or orbitals that would open a gap can be missed.", "The ground state leaves out spin–orbit coupling, which is strong on Rh, and can change or remove the moments, and with them the order and any gap."]}}